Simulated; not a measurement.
{"formula": "NiTeF2", "space_group": "R-3m", "property": "orbital make-up of the electronic states", "method": {"name": "r²SCAN+U+rVV10 (U = 2.4 eV on Ni), with Löwdin's projections of the states", "program": "our DFT code", "known_error": "In our tests on eleven compounds of Cr to Ni, VASP's U, which acts on other orbitals than our DFT code's, gave the d states 1 to 9 points more of the valence edge, in one made the lowest empty state another band's, and moved the d states' centre up by up to 0.4 eV and the anion's p down by up to 0.6 in the five where those were compared, while another choice of orbitals often changes a share by 10 to 60% of itself."}, "notes": ["Our DFT code projects the states on free atoms' orbitals, made orthogonal by Löwdin's method, and our own script averages over energy, so counts and shares are approximate.", "A shell's centre is the mean energy of the middle 80% of its filled states, over all its element's atoms, and its marks are the means around their 10% and 90% points. Its count includes its share of the bonds, so a formally empty shell has one too.", "What a shell has below the lowest energy that is counted, as in the 2s bands of N, O and F, is left out, so its count can be short.", "Energies are from the Fermi level, and states are counted down to −12 eV, or −17 for Te 5s. A shell may have gaps between its marks, so its centre is a mean and needn't be a level. Weight in a distant band can pull a mark far out, and the centre too.", "The U lowers the filled states of the shell that it acts on and raises the empty ones, so these figures depend on its size.", "Densities of states are of both spins, and are converged to about 5%, except beside narrow peaks and in dips. Those at the Fermi level are averaged over about 0.1 eV, so beside a steep edge they take in its tail.", "The rest of the states lies in shells that aren't named, such as most elements' outer s, or in no orbital, as between the atoms. Most metals' empty p shells aren't projected on, so their neighbours' counts and shares take in part of that weight.", "These states are calculated without spin–orbit coupling, which would split Te 5p.", "The remaining notes are on the crystal's structure and ground state.", "r²SCAN+U+rVV10 can choose the wrong magnetic order, or give one to a crystal that really has none."], "caution": "The crystal's structure or ground state is in some doubt; see the notes after the results.", "values": {"filled_shells": {"Ni 3d": {"electrons_per_atom": 8.1, "centre_eV": -5.21, "lower_mark_eV": -8.3, "upper_mark_eV": -3.9}, "Te 5s": {"electrons_per_atom": 1.9, "centre_eV": -11.01, "lower_mark_eV": -13.5, "upper_mark_eV": -6.1}, "Te 5p": {"electrons_per_atom": 3.9, "centre_eV": -2.52, "lower_mark_eV": -6.0, "upper_mark_eV": -0.3}, "F 2p": {"electrons_per_atom": 5.7, "centre_eV": -6.59, "lower_mark_eV": -8.4, "upper_mark_eV": -4.3}}, "states_at_the_fermi_level_per_eV_per_atom": 0.23, "mean_states_per_eV_per_atom_in_ranges_from_the_fermi_level": {"−1.5 to 0 eV": 0.25, "−0.3 to 0 eV": 0.3, "0 to 0.3 eV": 0.24, "0 to 1.5 eV": 0.22}, "shares_at_the_fermi_level_percent": {"Te 5p": 95, "Te 5s": 2, "the rest": 2}, "states_at_the_fermi_level_per_eV_per_atom_of_its_element": {"Ni 3d": 0.002, "Te 5s": 0.021, "Te 5p": 0.87, "F 2p": 0.002}}, "structure": {"cell": {"a": 3.098, "c": 26.896}, "sites": [["Ni", "3a", 0, 0, 0], ["Te", "3b", 0, 0, 0.5], ["F", "6c", 0, 0, 0.3687]], "relaxed_in": "r²SCAN+U+rVV10 (U = 2.4 eV on Ni)", "starting_structure": "a calculated one from the Alexandria database"}, "ground_state": {"method": "r²SCAN+U+rVV10", "program": "our DFT code", "energy_above_hull_meV_per_atom": 240, "magnetic_order": "ferromagnetic", "kind_of_order_is_decided_in_this_method": false}, "notes_on_the_results": {"notes": ["Within 1.5 eV of the Fermi level the density of states, per eV and atom and averaged over about 0.1 eV, is highest (1.13) at the upper end of that range. Within 1.5 eV of the Fermi level it is lowest (0.096) at +0.70 eV.", "The remaining notes are on the crystal's structure and ground state.", "The magnetic order is undecided, since the lowest states are too close to rank with confidence.", "The electrons with a U may settle in several states, and this is the lowest that a search found in this cell.", "The crystal comes out as a metal with its U, which suits insulators: a U favours moments, and an order of charges or orbitals that would open a gap can be missed."]}, "run_times": {"this_property": ["Our DFT code, r²SCAN+U+rVV10 single point with density of states, 2 runs (4 atoms, 24×24×24 k-mesh for the density of states, spin-polarised): 44 s (13×13×13 k-mesh) and 92 s (20×20×20 k-mesh) on 16 vCPUs (AMD EPYC)."]}}